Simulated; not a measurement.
{"formula": "Na2W2O7", "space_group": "Cmc2_1", "property": "phonon spectrum", "method": {"name": "harmonic phonons by finite displacements in r²SCAN", "program": "Our DFT code for the forces and phonopy 4.13 for the interpolation, with our own scripts for the force constants and sums", "known_error": "In our tests of r²SCAN, 11 of 136 crystals with a measured structure had an imaginary mode, and in 7 crystals whose lowest mode was at 20i to 73i cm⁻¹, VASP's lay within 9 cm⁻¹ of it."}, "notes": ["The force constants are from frozen waves at 6 distinct wavevectors, on a superlattice that is at least 7 Å across.", "The LO–TO splitting is from Born charges and ε∞ found by perturbation theory in our DFT code with r²SCAN.", "The optical frequencies at Γ are without the shift of the longitudinal modes.", "The zone's boundary is listed only where a wave doubles the cell.", "The dispersion's lines are in the reciprocal axes of the conventional cell, and run from Γ up to the wave that doubles the primitive cell. A point with * is interpolated, which is least sure for the lowest branches, and can make a real mode imaginary. At ζ = 0 the longitudinal modes have their shift for that direction. On a superlattice under 10 Å across, a low mode with * can be off by half or more, as one was in our test of HfVGe.", "A negative frequency is an imaginary one.", "Wavevectors q are in the reciprocal axes of the conventional cell. After ≡ comes the shortest equivalent one.", "The values leave out spin–orbit coupling.", "The remaining notes are on the crystal's structure and ground state.", "A real form can lie above another if it is made at high pressure or temperature. DFT can also misrank two forms, as r²SCAN puts rutile above anatase, and hcp Co above bcc.", "The gap in r²SCAN is typically 20 to 30% too narrow, by our tests."], "caution": "Some of these results are doubtful; see the notes after them.", "structure": {"cell": {"a": 3.797, "b": 26.664, "c": 5.458}, "sites": [["Na", "4a", 0, 0.0505, 0], ["Na", "4a", 0, 0.2149, 0.4523], ["W", "4a", 0, 0.3405, 0.478], ["W", "4a", 0, 0.4447, 1.0033], ["O", "4a", 0, 0.0476, 0.526], ["O", "4a", 0, 0.147, 1.0024], ["O", "4a", 0, 0.29, 0.6891], ["O", "4a", 0, 0.3064, 0.206], ["O", "4a", 0, 0.3915, 0.809], ["O", "4a", 0, 0.4101, 0.3057], ["O", "4a", 0, 0.4911, 0.7428]], "relaxed_in": "r²SCAN", "starting_structure": "a calculated one from the Materials Project"}, "values": {"has_imaginary_modes": true, "most_imaginary_frequency_cm-1": -73, "most_imaginary_at": "q = (1/2, 1/2, 0)", "highest_frequency_cm-1": 1000, "optical_frequencies_at_gamma_cm-1": [30, 31, 34, 48, 69, 76, 87, 104, 108, 116, 117, 131, 137, 146, 151, 158, 160, 162, 172, 173, 177, 194, 194, 209, 210, 213, 236, 249, 254, 260, 273, 276, 291, 296, 301, 307, 318, 329, 344, 350, 355, 362, 371, 379, 397, 422, 427, 440, 469, 573, 575, 623, 639, 646, 650, 705, 786, 835, 866, 917, 938, 970, 971], "highest_longitudinal_frequency_at_gamma_cm-1": 973, "frequencies_at_zone_boundary_cm-1": {"q = (1/2, 1/2, 0)": [-73, -56, 59, 76, 81, 90, 96, 102, 117, 125, 126, 129, 131, 135, 140, 148, 153, 167, 170, 174, 181, 183, 189, 193, 197, 198, 200, 203, 209, 224, 225, 254, 278, 296, 314, 320, 321, 334, 345, 361, 379, 391, 391, 404, 408, 413, 416, 445, 457, 467, 475, 478, 555, 573, 617, 649, 767, 769, 836, 836, 863, 864, 976, 977, 995, 1000], "q = (1/2, 1/2, 1/2)": [-56, -56, 81, 81, 88, 88, 101, 101, 118, 118, 124, 124, 132, 132, 149, 149, 159, 159, 168, 168, 183, 183, 200, 200, 206, 206, 213, 213, 232, 232, 261, 261, 278, 278, 335, 335, 351, 351, 370, 370, 381, 381, 389, 389, 414, 414, 416, 416, 444, 444, 483, 483, 563, 563, 638, 638, 766, 766, 815, 815, 888, 888, 978, 978, 992, 992], "q = (1, 0, 0) ≡ (0, 1, 0)": [16, 21, 30, 31, 33, 40, 48, 67, 80, 95, 100, 108, 108, 114, 130, 148, 151, 157, 158, 160, 165, 172, 172, 187, 190, 204, 211, 213, 216, 235, 247, 258, 260, 273, 278, 291, 296, 297, 307, 323, 329, 345, 351, 355, 361, 380, 395, 417, 430, 432, 441, 470, 573, 576, 623, 647, 650, 686, 707, 833, 858, 867, 938, 944, 971, 971], "q = (0, 0, 1/2)": [31, 31, 39, 39, 64, 64, 81, 81, 106, 106, 124, 124, 129, 129, 141, 141, 155, 155, 159, 159, 182, 182, 190, 190, 195, 195, 218, 218, 225, 225, 248, 248, 271, 271, 290, 290, 298, 298, 313, 313, 348, 348, 353, 353, 363, 363, 407, 407, 409, 409, 456, 456, 577, 577, 623, 623, 635, 635, 778, 778, 895, 895, 917, 917, 975, 975], "q = (1, 0, 1/2) ≡ (0, 1, 1/2)": [31, 31, 39, 39, 70, 70, 80, 80, 103, 103, 125, 125, 130, 130, 140, 140, 157, 157, 158, 158, 182, 182, 189, 189, 194, 194, 217, 217, 224, 224, 247, 247, 274, 274, 292, 292, 295, 295, 313, 313, 349, 349, 354, 354, 362, 362, 405, 405, 412, 412, 455, 455, 577, 577, 624, 624, 635, 635, 777, 777, 894, 894, 918, 918, 975, 975]}, "dispersion_cm-1": {"(ζ, 0, 0)": {"ζ = 0": [0, 0, 0, 30, 31, 34, 48, 69, 87, 104, 108, 116, 117, 131, 137, 137, 145, 158, 160, 162, 165, 173, 177, 194, 194, 209, 210, 213, 236, 249, 250, 260, 273, 276, 291, 295, 301, 307, 318, 329, 344, 349, 355, 362, 371, 379, 397, 408, 422, 427, 440, 469, 573, 600, 623, 639, 646, 705, 786, 835, 866, 905, 917, 938, 970, 971], "ζ = 1/2*": [-73, -56, 58, 73, 85, 90, 96, 107, 112, 118, 127, 131, 136, 137, 138, 147, 153, 168, 169, 173, 180, 183, 190, 194, 195, 200, 201, 201, 210, 222, 227, 254, 278, 296, 314, 320, 321, 334, 345, 361, 382, 384, 398, 400, 410, 413, 416, 445, 457, 467, 475, 479, 555, 573, 617, 649, 767, 769, 836, 836, 863, 864, 976, 977, 995, 1000], "ζ = 1": [16, 21, 30, 31, 33, 40, 48, 67, 80, 95, 100, 108, 108, 114, 130, 148, 151, 157, 158, 160, 165, 172, 172, 187, 190, 204, 211, 213, 216, 235, 247, 258, 260, 273, 278, 291, 296, 297, 307, 323, 329, 345, 351, 355, 361, 380, 395, 417, 430, 432, 441, 470, 573, 576, 623, 647, 650, 686, 707, 833, 858, 867, 938, 944, 971, 971]}, "(0, ζ, 0)": {"ζ = 0": [0, 0, 0, 30, 31, 33, 53, 69, 76, 87, 104, 109, 117, 122, 137, 145, 151, 151, 160, 161, 162, 172, 173, 185, 194, 201, 209, 213, 216, 236, 249, 254, 260, 273, 276, 291, 296, 301, 307, 324, 329, 344, 350, 355, 362, 379, 395, 418, 427, 436, 440, 470, 573, 575, 623, 646, 650, 689, 705, 835, 855, 870, 938, 945, 970, 972], "ζ = 1/2*": [11, 15, 25, 30, 31, 33, 50, 70, 82, 84, 102, 108, 114, 124, 127, 146, 151, 156, 159, 161, 163, 172, 172, 186, 192, 203, 210, 213, 216, 236, 248, 256, 260, 273, 277, 291, 295, 300, 307, 323, 329, 344, 351, 355, 362, 380, 395, 418, 428, 434, 441, 470, 573, 576, 623, 646, 650, 687, 706, 834, 856, 869, 938, 944, 970, 972], "ζ = 1": [16, 21, 30, 31, 33, 40, 48, 67, 80, 95, 100, 108, 108, 114, 130, 148, 151, 157, 158, 160, 165, 172, 172, 187, 190, 204, 211, 213, 216, 235, 247, 258, 260, 273, 278, 291, 296, 297, 307, 323, 329, 345, 351, 355, 361, 380, 395, 417, 430, 432, 441, 470, 573, 576, 623, 647, 650, 686, 707, 833, 858, 867, 938, 944, 971, 971]}, "(0, 0, ζ)": {"ζ = 0": [0, 0, 0, 30, 31, 33, 48, 76, 84, 89, 106, 108, 116, 127, 131, 137, 146, 151, 158, 160, 162, 172, 177, 192, 194, 198, 209, 210, 223, 236, 249, 254, 260, 276, 290, 291, 296, 301, 318, 328, 334, 350, 355, 362, 371, 375, 397, 405, 422, 432, 444, 469, 573, 575, 623, 639, 650, 695, 775, 786, 866, 890, 917, 952, 971, 973], "ζ = 1/4*": [29, 30, 36, 37, 41, 58, 60, 78, 99, 106, 110, 117, 121, 128, 130, 136, 151, 153, 159, 161, 162, 177, 185, 190, 190, 198, 216, 217, 224, 228, 249, 257, 263, 277, 292, 294, 298, 298, 309, 318, 337, 353, 353, 354, 370, 380, 390, 406, 416, 425, 447, 465, 576, 576, 624, 626, 646, 658, 775, 790, 879, 899, 909, 937, 974, 978], "ζ = 1/2": [31, 31, 39, 39, 64, 64, 81, 81, 106, 106, 124, 124, 129, 129, 141, 141, 155, 155, 159, 159, 182, 182, 190, 190, 195, 195, 218, 218, 225, 225, 248, 248, 271, 271, 290, 290, 298, 298, 313, 313, 348, 348, 353, 353, 363, 363, 407, 407, 409, 409, 456, 456, 577, 577, 623, 623, 635, 635, 778, 778, 895, 895, 917, 917, 975, 975]}}, "density_of_states": {"bin_width_cm-1": 50, "percent_of_modes": [1, 9, 12, 15, 10, 7, 6, 8, 7, 3, 0, 3, 3, 1, 1, 2, 2, 3, 1, 5], "percent_imaginary": 0.6}, "mean_frequency_cm-1": null, "zero_point_energy_meV_per_atom": null, "vibrational_entropy_J_per_K_mol_atoms": null, "isochoric_heat_capacity_J_per_K_mol_atoms": null}, "ground_state": {"method": "r²SCAN", "program": "our DFT code", "energy_above_hull_meV_per_atom": 9, "magnetic_order": "none"}, "notes_on_the_results": {"notes": ["There are imaginary modes at 2 of the 6 wavevectors that were calculated. The lowest calculated mode is 73i cm⁻¹ at q = (1/2, 1/2, 0). It has 93% of its kinetic energy on O. O moves furthest. So the crystal would distort at 0 K, unless zero-point motion prevents it. Heat can make such a structure stable, which harmonic phonons can't show.", "The sums over the modes don't count as values, since they need every mode to be real. With every imaginary mode, which is 0.6% of all, taken as a real one of the same size, the sums over the zone give a mean frequency of 353 cm⁻¹, a zero-point energy of 65.6 meV per atom, and at 298 K an entropy of 22.3 and a heat capacity of 19.2 J/(K·mol of atoms). The lowest gap in the spectrum runs from 483 to 553 cm⁻¹.", "The remaining notes are on the crystal's structure and ground state.", "The crystal lies 9 meV per atom above another structure of this formula, a measured one (COD 2106575) in space group Cmce."]}, "run_times": {"this_property": ["Our DFT code, r²SCAN single point (22 atoms, 120 k-points): 40 s on 4 vCPUs (AMD EPYC).", "Our DFT code, r²SCAN single point, 176 runs: from 10 s (22 atoms, 120 k-points) to 50 s (44 atoms, 60 k-points) on 16 vCPUs, summing to 93 min.", "Our DFT code, r²SCAN DFPT permittivity and Born charges with their ground state (22 atoms, 80 k-points, further k-points of its own for the field's response): 29 s on 16 vCPUs (AMD EPYC).", "phonopy, phonon spectrum and thermal properties from given force constants (22 atoms): 7 s on 4 vCPUs (AMD EPYC).", "phonopy, phonon density of states from given force constants (22 atoms): 4 s on 4 vCPUs (AMD EPYC).", "phonopy, phonon dispersion from given force constants (22 atoms): 2 s on 4 vCPUs (AMD EPYC).", "Together these used 25 vCPU-hours."]}}